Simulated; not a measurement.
{"series": "Ions by the loss of H from IrH(PF3)ₙ, in the gas", "what_changes": "the number of PF3 ligands, n", "about": "These values are gathered from the members' own records, and the series may have further members that aren't given here. A pair of members is compared in the methods that have both. The methods disagree on it if two put it in opposite orders, each by more than any stated margin, and it's otherwise too close to tell if one is within that margin. Signs are counted likewise. A percentage is null where the mean size is within the margin. Agreement between methods doesn't show that they're right.", "quantities": [{"quantity": "the threshold at 0 K of dissociative attachment, with the electron on what is lost, in eV", "methods_and_checks": ["A threshold is the least energy that an electron has to bring for the parts at rest, with no barrier or resonance calculated, and a negative one means that the step gives out energy. Single points in PySCF, in a triple-zeta basis with diffuse functions (quadruple zeta for CCSD(T)), on ωB97X-D3(BJ) structures, with a shared spin–orbit shift and, unless the value is vertical, zero-point energy. A member may never have been made. Each ion has the lowest form that any start reached. Other isomers weren't searched for, and may lie lower. Thresholds of attachment aren't checked against measurements."], "members": [{"member": "e⁻ + IrH → Ir + H⁻", "note": "The spin–orbit shift, which is only rough for a transition metal's ions, is 0.21 eV for this value.", "ωB97M-V": 2.27, "PBE0-D3(BJ)": 2.38, "r²SCAN-D4": 2.45, "B2GP-PLYP-D3(BJ)": 2.44, "CCSD(T)": 2.34}, {"member": "e⁻ + IrH(PF3) → Ir(PF3) + H⁻", "ωB97M-V": 1.88, "PBE0-D3(BJ)": 2.11, "r²SCAN-D4": 2.13, "B2GP-PLYP-D3(BJ)": 2.2, "CCSD(T)": 2.11}, {"member": "e⁻ + IrH(PF3)2 → Ir(PF3)2 + H⁻", "ωB97M-V": 2.49, "PBE0-D3(BJ)": 2.56, "r²SCAN-D4": 2.5, "B2GP-PLYP-D3(BJ)": 2.62}, {"member": "e⁻ + IrH(PF3)3 → Ir(PF3)3 + H⁻", "ωB97M-V": 2.77, "PBE0-D3(BJ)": 2.82, "r²SCAN-D4": 2.73, "B2GP-PLYP-D3(BJ)": 2.95}, {"member": "e⁻ + IrH(PF3)4 → Ir(PF3)4 + H⁻", "ωB97M-V": 2.88, "PBE0-D3(BJ)": 2.89, "r²SCAN-D4": 2.78, "B2GP-PLYP-D3(BJ)": 3.01}], "agreement": {"margin": 0.05, "all methods": {"on_each_member's_sign": {"agree": 5, "disagree": 0}, "on_each_pair's_order": {"agree": 8, "disagree": 0, "too_close_to_tell": 2}}, "PBE0-D3(BJ) against ωB97M-V": {"on_each_member's_sign": {"agree": 5, "disagree": 0}, "on_each_pair's_order": {"agree": 10, "disagree": 0}, "mean_difference": 0.094, "mean_absolute_difference_as_percent_of_the_mean_size": 3.8, "mean_absolute_difference_in_changes_between_members_as_percent_of_their_mean_size": 20.0}, "r²SCAN-D4 against ωB97M-V": {"on_each_member's_sign": {"agree": 5, "disagree": 0}, "on_each_pair's_order": {"agree": 8, "disagree": 0, "too_close_to_tell": 2}, "mean_difference": 0.06, "mean_absolute_difference_as_percent_of_the_mean_size": 4.7, "mean_absolute_difference_in_changes_between_members_as_percent_of_their_mean_size": 36.8}, "B2GP-PLYP-D3(BJ) against ωB97M-V": {"on_each_member's_sign": {"agree": 5, "disagree": 0}, "on_each_pair's_order": {"agree": 10, "disagree": 0}, "mean_difference": 0.186, "mean_absolute_difference_as_percent_of_the_mean_size": 7.6, "mean_absolute_difference_in_changes_between_members_as_percent_of_their_mean_size": 17.2}, "CCSD(T) against ωB97M-V": {"on_each_member's_sign": {"agree": 2, "disagree": 0}, "on_each_pair's_order": {"agree": 1, "disagree": 0}, "mean_difference": 0.15, "mean_absolute_difference_as_percent_of_the_mean_size": 7.2, "mean_absolute_difference_in_changes_between_members_as_percent_of_their_mean_size": 41.0}}}, {"quantity": "the threshold at 0 K of dissociative ionisation, in eV", "methods_and_checks": ["A threshold is the least energy that an electron has to bring for the parts at rest, with no barrier or resonance calculated, and a negative one means that the step gives out energy. Single points in PySCF, in a triple-zeta basis with diffuse functions (quadruple zeta for CCSD(T)), on ωB97X-D3(BJ) structures, with a shared spin–orbit shift and, unless the value is vertical, zero-point energy. A member may never have been made. Each ion has the lowest form that any start reached. Other isomers weren't searched for, and may lie lower. The check that follows covers only the members that are marked as within it. On 16 measured thresholds of dissociative ionisation (of halomethanes, three hydrides and three carbonyls), ωB97M-V is off by a mean of 0.25 eV (2.1%), which passes the limit of 3% that was set beforehand, as do its trends."], "members": [{"member": "e⁻ + IrH → Ir⁺ + H + 2 e⁻", "note": "The methods disagree on the spin of Ir⁺: the triplet is lower in ωB97M-V, by up to 0.13 eV. The relaxed Ir⁺ is taken as the quintet in every method. The spin–orbit shift, which is only rough for a transition metal's ions, is 0.15 eV for this value.", "ωB97M-V": 11.89, "PBE0-D3(BJ)": 11.82, "r²SCAN-D4": 11.97, "B2GP-PLYP-D3(BJ)": 11.76, "CCSD(T)": 11.73}, {"member": "e⁻ + IrH(PF3) → Ir(PF3)⁺ + H + 2 e⁻", "note": "ωB97M-V is 0.38 eV from CCSD(T) for this value, so the main value is unsure. The spin–orbit shift, which is only rough for a transition metal's ions, is 0.33 eV for this value.", "ωB97M-V": 10.84, "PBE0-D3(BJ)": 10.92, "r²SCAN-D4": 11.12, "B2GP-PLYP-D3(BJ)": 11.15, "CCSD(T)": 11.23}, {"member": "e⁻ + IrH(PF3)2 → Ir(PF3)2⁺ + H + 2 e⁻", "ωB97M-V": 10.76, "PBE0-D3(BJ)": 10.69, "r²SCAN-D4": 10.73, "B2GP-PLYP-D3(BJ)": 10.69}, {"member": "e⁻ + IrH(PF3)3 → Ir(PF3)3⁺ + H + 2 e⁻", "ωB97M-V": 10.95, "PBE0-D3(BJ)": 10.87, "r²SCAN-D4": 10.91, "B2GP-PLYP-D3(BJ)": 10.93}, {"member": "e⁻ + IrH(PF3)4 → Ir(PF3)4⁺ + H + 2 e⁻", "ωB97M-V": 10.61, "PBE0-D3(BJ)": 10.5, "r²SCAN-D4": 10.52, "B2GP-PLYP-D3(BJ)": 10.51}], "agreement": {"margin": 0.05, "all methods": {"on_each_member's_sign": {"agree": 5, "disagree": 0}, "on_each_pair's_order": {"agree": 9, "disagree": 1}}, "PBE0-D3(BJ) against ωB97M-V": {"on_each_member's_sign": {"agree": 5, "disagree": 0}, "on_each_pair's_order": {"agree": 9, "disagree": 0, "too_close_to_tell": 1}, "mean_difference": -0.05, "mean_absolute_difference_as_percent_of_the_mean_size": 0.7, "mean_absolute_difference_in_changes_between_members_as_percent_of_their_mean_size": 14.2}, "r²SCAN-D4 against ωB97M-V": {"on_each_member's_sign": {"agree": 5, "disagree": 0}, "on_each_pair's_order": {"agree": 9, "disagree": 1}, "mean_difference": 0.04, "mean_absolute_difference_as_percent_of_the_mean_size": 0.9, "mean_absolute_difference_in_changes_between_members_as_percent_of_their_mean_size": 31.3}, "B2GP-PLYP-D3(BJ) against ωB97M-V": {"on_each_member's_sign": {"agree": 5, "disagree": 0}, "on_each_pair's_order": {"agree": 9, "disagree": 1}, "mean_difference": -0.002, "mean_absolute_difference_as_percent_of_the_mean_size": 1.1, "mean_absolute_difference_in_changes_between_members_as_percent_of_their_mean_size": 34.9}, "CCSD(T) against ωB97M-V": {"on_each_member's_sign": {"agree": 2, "disagree": 0}, "on_each_pair's_order": {"agree": 1, "disagree": 0}, "mean_difference": 0.115, "mean_absolute_difference_as_percent_of_the_mean_size": 2.4, "mean_absolute_difference_in_changes_between_members_as_percent_of_their_mean_size": 52.4}}}, {"quantity": "the threshold at 0 K of dissociative attachment, with the electron on what remains, in eV", "methods_and_checks": ["A threshold is the least energy that an electron has to bring for the parts at rest, with no barrier or resonance calculated, and a negative one means that the step gives out energy. Single points in PySCF, in a triple-zeta basis with diffuse functions (quadruple zeta for CCSD(T)), on ωB97X-D3(BJ) structures, with a shared spin–orbit shift and, unless the value is vertical, zero-point energy. A member may never have been made. Each ion has the lowest form that any start reached. Other isomers weren't searched for, and may lie lower. Thresholds of attachment aren't checked against measurements."], "members": [{"member": "e⁻ + IrH → Ir⁻ + H", "ωB97M-V": 1.63, "PBE0-D3(BJ)": 1.55, "r²SCAN-D4": 1.54, "B2GP-PLYP-D3(BJ)": 1.45, "CCSD(T)": 1.4}, {"member": "e⁻ + IrH(PF3) → Ir(PF3)⁻ + H", "note": "The triplet of Ir(PF3)⁻ lies too close to its singlet to be sure of its spin.", "ωB97M-V": 1.71, "PBE0-D3(BJ)": 1.54, "r²SCAN-D4": 1.57, "B2GP-PLYP-D3(BJ)": 1.27, "CCSD(T)": 1.41}, {"member": "e⁻ + IrH(PF3)2 → Ir(PF3)2⁻ + H", "ωB97M-V": 0.58, "PBE0-D3(BJ)": 0.45, "r²SCAN-D4": 0.45, "B2GP-PLYP-D3(BJ)": 0.16}, {"member": "e⁻ + IrH(PF3)3 → Ir(PF3)3⁻ + H", "ωB97M-V": 0.28, "PBE0-D3(BJ)": 0.17, "r²SCAN-D4": 0.17, "B2GP-PLYP-D3(BJ)": 0.04}, {"member": "e⁻ + IrH(PF3)4 → Ir(PF3)4⁻ + H", "ωB97M-V": -0.36, "PBE0-D3(BJ)": -0.43, "r²SCAN-D4": -0.42, "B2GP-PLYP-D3(BJ)": -0.57}], "agreement": {"margin": 0.05, "all methods": {"on_each_member's_sign": {"agree": 4, "disagree": 0, "too_close_to_tell": 1}, "on_each_pair's_order": {"agree": 9, "disagree": 1}}, "PBE0-D3(BJ) against ωB97M-V": {"on_each_member's_sign": {"agree": 5, "disagree": 0}, "on_each_pair's_order": {"agree": 9, "disagree": 0, "too_close_to_tell": 1}, "mean_difference": -0.112, "mean_absolute_difference_as_percent_of_the_mean_size": 12.3, "mean_absolute_difference_in_changes_between_members_as_percent_of_their_mean_size": 4.6}, "r²SCAN-D4 against ωB97M-V": {"on_each_member's_sign": {"agree": 5, "disagree": 0}, "on_each_pair's_order": {"agree": 9, "disagree": 0, "too_close_to_tell": 1}, "mean_difference": -0.106, "mean_absolute_difference_as_percent_of_the_mean_size": 11.6, "mean_absolute_difference_in_changes_between_members_as_percent_of_their_mean_size": 3.6}, "B2GP-PLYP-D3(BJ) against ωB97M-V": {"on_each_member's_sign": {"agree": 4, "disagree": 0, "too_close_to_tell": 1}, "on_each_pair's_order": {"agree": 9, "disagree": 1}, "mean_difference": -0.298, "mean_absolute_difference_as_percent_of_the_mean_size": 32.7, "mean_absolute_difference_in_changes_between_members_as_percent_of_their_mean_size": 13.3}, "CCSD(T) against ωB97M-V": {"on_each_member's_sign": {"agree": 2, "disagree": 0}, "on_each_pair's_order": {"agree": 0, "disagree": 0, "too_close_to_tell": 1}, "mean_difference": -0.265, "mean_absolute_difference_as_percent_of_the_mean_size": 15.9, "mean_absolute_difference_in_changes_between_members_as_percent_of_their_mean_size": 87.5}}}]}